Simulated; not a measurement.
{"formula": "FeTh2Se5", "space_group": "C2/c", "property": "relaxed structure and formation energy", "method": {"name": "r²SCAN", "program": "our DFT code", "known_error": "On compounds other than oxides and halides in our tests, it missed measured formation enthalpies by 0.06 eV per atom and volumes by 1.6% on average. Its competing phases and elements may have used any of our builds. Put on one zero, their energies agreed within 0.13 meV per atom in nine of ten, but about one magnetic run in fifty ended in another state."}, "notes": ["A learned potential took the relaxation's first steps, and DFT finished it. No distortion of lower symmetry was looked for, except any that an order of spins or orbitals brings, so the crystal may be unstable against one.", "The values with spin–orbit coupling rest on a further run, with no atom moved and the spins started along c. All the others leave it out. In our tests on ThN and ThTe, the coupling raised the formation energy by 0.01 eV per atom in our DFT code, but by 0.06 and 0.03 in VASP.", "The hull is built from a list of measured and predicted phases of these elements, in the same method. Most of those were relaxed by a learned potential and then loosely by DFT, which in a few left the potential's cell as it was.", "In our tests the cohesive energies of 22 transition metals missed by 0.4 eV per atom on average, and a compound carries its elements' errors in proportion.", "In our tests the cohesive energies of Th to Cm missed by up to 1 eV per atom.", "A label such as Se1 counts that element's sites, in the structure's order.", "Our list of phases has no other structure of this formula, so none was compared.", "Thorium has no stable isotope, so this crystal is radioactive.", "r²SCAN can choose the wrong magnetic order, or give one to a crystal that really has none."], "caution": "Some of these results are doubtful; see the notes after them.", "values": {"formation_energy_eV_per_atom": -1.604, "energy_above_hull_meV_per_atom": 28, "cohesive_energy_eV_per_atom": 5.25, "band_gap_eV": 0.9, "gap_is_direct": false, "least_direct_gap_eV": 0.92, "density_g_per_cm3": 7.7, "volume_Å3_per_atom": 24.67, "magnetic_order": "antiferromagnetic", "kind_of_order_is_decided_in_this_method": true, "net_moment_μB_per_formula_unit": 0.0, "formation_energy_with_spin_orbit_eV_per_atom": -1.6, "band_gap_with_spin_orbit_eV": 0.86, "dimensions_of_bonding": 3, "is_polar": false, "nearest_neighbours_Å": {"Fe–Se": 2.63, "Th–Se": 2.89}, "neighbours": {"Fe": "6 Se (4 at 2.63 and 2 at 2.71 Å) [FeSe₆ octahedron, angles 86 to 94°]", "Th": "8 Se at 2.89 to 3.27 Å", "Se1": "4 Th (2 at 2.98 and 2 at 2.99 Å)", "Se2": "1 Fe at 2.63 Å and 3 Th (1 at 2.89, 1 at 2.94 and 1 at 3.27 Å)", "Se3": "2 Fe at 2.63 and 2.71 Å (142° apart) and 3 Th (1 at 3.03, 1 at 3.05 and 1 at 3.06 Å)"}, "shortest_distances_of_other_pairs_Å": {"Fe–Th": 3.63}, "lowest_mixture_of_other_formulas": [{"formula": "FeTh8Se17", "space_group": "C2/m", "share_of_atoms": 0.812, "formation_energy_eV_per_atom": -1.914, "structure_is_by_analogy": true}, {"formula": "FeSe", "space_group": "P4/nmm", "share_of_atoms": 0.188, "formation_energy_eV_per_atom": -0.411, "structure_is_from": "the Materials Project"}], "energy_above_that_mixture_meV_per_atom": 28}, "structure": {"cell": {"a": 15.696, "b": 6.742, "c": 7.523, "beta": 97.34}, "sites": [["Fe", "4c", 0.25, 0.25, 0], ["Th", "8f", 0.1067, 0.219, 0.5821], ["Se", "4e", 0, 0.0785, 0.25], ["Se", "8f", 0.0908, 0.3773, 0.9327], ["Se", "8f", 0.2206, 0.0771, 0.312]], "relaxed_in": "r²SCAN", "before_relaxation": {"source": "a calculated one from the Materials Project", "space_group": "C2/c", "cell": {"a": 15.668, "b": 6.715, "c": 7.576, "beta": 97.23}, "sites": [["Fe", "4c", 0.25, 0.25, 0], ["Th", "8f", 0.107, 0.2174, 0.5814], ["Se", "4e", 0, 0.0806, 0.25], ["Se", "8f", 0.0896, 0.3786, 0.9299], ["Se", "8f", 0.2207, 0.0795, 0.3115]]}}, "notes_on_the_results": {"notes": ["Through its 6 Se, Fe shares faces with 2 Th, edges with 4 Th, and corners with 4 Fe (Fe–Se–Fe 142°) and 4 Th. Through its 8 Se, Th shares faces with 1 Fe and 1 Th, edges with 2 Fe and 5 Th, and corners with 2 Fe and 5 Th.", "The formation energy is relative to ferromagnetic bcc Fe, fcc Th and trigonal Se.", "The relaxed crystal is itself among the listed phases, one from the Materials Project, and the Materials Project or the COD lists a sample in its space group.", "The band gap is indirect, from a point near k = (0.77, 0.33, 0.38) to a point near k = (0.54, 0.15, 0.27). At their nearest, the two edges' k-points lie 0.21 Å⁻¹ apart. The least direct gap lies at a point near k = (0.64, 0.2, 0.36). Here k is in the reciprocal axes of the conventional cell.", "Without a U, the gap in r²SCAN of a compound with moments on an open d shell can be several times too narrow."]}, "run_times": {"relaxation_and_ground_state": ["Our DFT code, r²SCAN single point, 3 runs (16 atoms): from 14 s (36 k-points, light settings) to 36 s (30 k-points, spin-polarised) on 4 vCPUs (AMD EPYC), summing to 74 s.", "Our DFT code, r²SCAN single point, 12 runs (spin-polarised): from 10 s (16 atoms, 48 k-points, light settings) to 42 s (32 atoms, 24 k-points, light settings) on 16 vCPUs (AMD EPYC), summing to 5.4 min.", "Our DFT code, r²SCAN relaxation, 2 runs (16 atoms, 50 k-points, spin-polarised): 33 s (6 steps) and 46 s (5 steps) on 16 vCPUs (AMD EPYC).", "Our DFT code, r²SCAN single point with band energies, 4 runs (16 atoms, spin-polarised): from 24 s (36 k-points, bands at 22 k-points) to 81 s (100 k-points, bands at 182 k-points) on 16 vCPUs (AMD EPYC), summing to 3.4 min.", "Our DFT code, r²SCAN+SOC single point with band energies (16 atoms, 36 k-points, bands at 22 k-points): 7.3 min on 16 vCPUs (AMD EPYC).", "Together these used 4.7 vCPU-hours."]}}